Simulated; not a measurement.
{"formula": "Ti2CrNiIr2Ga2", "space_group": "P-4m2", "property": "relaxed structure and formation energy", "method": {"name": "r²SCAN", "program": "dft", "known_error": "On magnetic metals in our tests, it missed measured formation enthalpies by 0.08 eV per atom and volumes by 2% on average. Its competing phases and elements may have used any of our builds. Put on one zero, their energies agreed within 0.13 meV per atom in nine of ten, but about one magnetic run in fifty ended in another state."}, "notes": ["A learned potential took the relaxation's first steps, and DFT finished it. No distortion of lower symmetry was looked for, except any that an order of spins or orbitals brings, so the crystal may be unstable against one.", "The values with spin–orbit coupling rest on a further run, with no atom moved and the spins started along c. All the others leave it out.", "The hull is built from a list of measured and predicted phases of these elements, in the same method. Most of those were relaxed by a learned potential and then loosely by DFT, which in a few left the potential's cell as it was.", "In our tests the cohesive energies of 22 transition metals missed by 0.4 eV per atom on average, and a compound carries its elements' errors in proportion.", "The states at the Fermi level are averaged over about 0.1 eV.", "A label such as Ir1 counts that element's sites, in the structure's order.", "Our list of phases has no other structure of this formula, so none was compared.", "r²SCAN puts the magnetic metals Cr, Fe and Co too low in energy beside many of their compounds, so one that has been made can seem unstable, most of all where that element is among its competing phases. In our tests, the formation energies of CoSb, Co₂P, Zr₂Co, HfCo₂, FeGe, FeSi and Cr₃Si lay about 0.1 to 0.2 eV per atom above measured ones, but those of Pt's alloys with Cr or Fe (CrPt₃, FePt, FePt₃ and Fe₃Pt) lay about as far below.", "r²SCAN can give a metal moments that are too large, or that the real one lacks, and can choose the wrong order."], "structure": {"cell": {"a": 4.261, "c": 6.068}, "sites": [["Ti", "2g", 0, 0.5, 0.2536], ["Cr", "1a", 0, 0, 0], ["Ni", "1c", 0.5, 0.5, 0.5], ["Ir", "1b", 0.5, 0.5, 0], ["Ir", "1d", 0, 0, 0.5], ["Ga", "2g", 0, 0.5, 0.7444]], "relaxed_in": "r²SCAN", "before_relaxation": {"source": "a calculated one from the Open Quantum Materials Database", "space_group": "P-4m2", "cell": {"a": 4.283, "c": 6.058}, "sites": [["Ti", "2g", 0, 0.5, 0.248], ["Cr", "1a", 0, 0, 0], ["Ni", "1c", 0.5, 0.5, 0.5], ["Ir", "1b", 0.5, 0.5, 0], ["Ir", "1d", 0, 0, 0.5], ["Ga", "2g", 0, 0.5, 0.7476]]}}, "values": {"formation_energy_eV_per_atom": -0.656, "energy_above_hull_meV_per_atom": 30, "cohesive_energy_eV_per_atom": 5.33, "band_gap_eV": 0.0, "states_at_fermi_level_per_eV_per_atom": 0.51, "unenhanced_sommerfeld_coefficient_mJ_per_K2_per_mol_of_atoms": 1.21, "density_g_per_cm3": 11.01, "volume_Å3_per_atom": 13.77, "magnetic_order": "ferrimagnetic", "kind_of_order_is_decided_in_this_method": true, "net_moment_μB_per_formula_unit": 1.08, "formation_energy_with_spin_orbit_eV_per_atom": -0.649, "band_gap_with_spin_orbit_eV": 0.0, "states_at_fermi_level_with_spin_orbit_per_eV_per_atom": 0.51, "dimensions_of_bonding": 3, "is_polar": false, "nearest_neighbours_Å": {"Ir–Ga": 2.6, "Ni–Ga": 2.6, "Ti–Ir": 2.6, "Ti–Ni": 2.6, "Ti–Cr": 2.63}, "neighbours": {"Ti": "2 Ni at 2.60 Å, 4 Ir (2 at 2.60 and 2 at 2.63 Å), 2 Cr at 2.63 Å and 6 Ga (1 at 2.98, 4 at 3.01 and 1 at 3.09 Å)", "Cr": "4 Ti at 2.63 Å, 4 Ga at 2.64 Å and 6 Ir (4 at 3.01 and 2 at 3.03 Å)", "Ni": "4 Ga at 2.60 Å, 4 Ti at 2.60 Å and 6 Ir (4 at 3.01 and 2 at 3.03 Å)", "Ir1": "4 Ti at 2.63 Å, 4 Ga at 2.64 Å, 4 Cr at 3.01 Å and 2 Ni at 3.03 Å", "Ir2": "4 Ga at 2.60 Å, 4 Ti at 2.60 Å, 4 Ni at 3.01 Å and 2 Cr at 3.03 Å", "Ga": "2 Ni at 2.60 Å, 4 Ir (2 at 2.60 and 2 at 2.64 Å), 2 Cr at 2.64 Å and 6 Ti (1 at 2.98, 4 at 3.01 and 1 at 3.09 Å)"}, "lowest_mixture_of_other_formulas": [{"formula": "Ti3NiIr2Ga3", "space_group": "P-62m", "share_of_atoms": 0.375, "formation_energy_eV_per_atom": -0.806, "structure_is_from": "OQMD"}, {"formula": "Ir2TiGa", "space_group": "I4/mmm", "share_of_atoms": 0.333, "formation_energy_eV_per_atom": -0.874, "structure_is_from": "OQMD"}, {"formula": "Ni2TiGa", "space_group": "Fm-3m", "share_of_atoms": 0.167, "formation_energy_eV_per_atom": -0.555, "structure_is_from": "the Materials Project"}, {"formula": "Cr", "share_of_atoms": 0.125}], "energy_above_that_mixture_meV_per_atom": 30}, "notes_on_the_results": {"notes": ["The formation energy is relative to ω-Ti (lower in r²SCAN than its usual form), antiferromagnetic bcc Cr, ferromagnetic fcc Ni, fcc Ir and α-Ga."]}, "run_times": {"relaxation_and_ground_state": ["The learned potential PET-OMat, first guess at the structure, which DFT may not use (8 atoms): 7 s on 4 vCPUs (AMD EPYC).", "r²SCAN single point, 2 runs (8 atoms, spin-polarised): 62 s (96 k-points) and 84 s (256 k-points, light settings) on 4 vCPUs (Intel Xeon).", "r²SCAN relaxation, 3 runs (spin-polarised): from 17 s (8 atoms, 360 k-points, 7 steps) to 96 s (32 atoms, 98 k-points, 5 steps) on 16 vCPUs (AMD EPYC), summing to 2.2 min.", "r²SCAN single point, 8 runs: from 16 s (8 atoms, 256 k-points, light settings) to 96 s (8 atoms, 768 k-points, spin-polarised) on 4 vCPUs (Intel Xeon), summing to 8.5 min.", "r²SCAN single point, 3 runs (spin-polarised): from 27 s (16 atoms, 384 k-points) to 84 s (32 atoms, 196 k-points) on 16 vCPUs (AMD EPYC), summing to 2.6 min.", "r²SCAN single point with band energies (8 atoms, 768 k-points, bands at 193 k-points, spin-polarised): 25 s on 16 vCPUs (AMD EPYC).", "r²SCAN single point with density of states (8 atoms, 245 k-points, 1,960-point k-mesh for the density of states, spin-polarised): 16 s on 16 vCPUs (AMD EPYC).", "r²SCAN+SOC single point with density of states (8 atoms, 245 k-points, 1,960-point k-mesh for the density of states): 37 s on 16 vCPUs (AMD EPYC).", "Together these used 2.4 vCPU-hours."]}}